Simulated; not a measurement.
{"formula": "C12H16BrNO3", "space_group": "P-1", "property": "band gap", "method": {"name": "HSE06, without phonons or spin–orbit coupling, but for the values that name the coupling", "program": "dft", "known_error": "In our tests on crystals of molecules or rare-gas atoms, HSE06's gap was 2 to 4.6 eV narrower than our G₀W₀'s and 3.8 narrower than one measured band gap, though 0.3 above one edge of absorption."}, "notes": ["Coordinates of k are in the reciprocal axes of the conventional cell."], "structure": {"cell": {"a": 7.975, "b": 9.009, "c": 9.109, "alpha": 71.52, "beta": 86.9, "gamma": 72.32}, "sites": [["C", "2i", -0.0028, 0.2961, 0.489], ["C", "2i", 0.0598, 0.2252, 0.2397], ["C", "2i", 0.1364, 0.2324, 0.3853], ["C", "2i", 0.1976, 0.4938, 0.2618], ["C", "2i", 0.2628, 0.0672, 0.4737], ["C", "2i", 0.2844, 0.7495, 0.1748], ["C", "2i", 0.3067, 0.7823, 0.0008], ["C", "2i", 0.3759, 0.3383, 0.9309], ["C", "2i", 0.4282, 0.7884, 0.2458], ["C", "2i", 0.4143, 0.3554, 0.7632], ["C", "2i", 0.4932, 0.7271, 0.9601], ["C", "2i", 0.5085, 0.5009, 0.295], ["H", "2i", -0.014, 0.1362, 0.2736], ["H", "2i", 0.0288, 0.6562, 0.8266], ["H", "2i", 0.0589, 0.3008, 0.5907], ["H", "2i", 0.083, 0.7869, 0.4722], ["H", "2i", 0.0903, 0.5829, 0.5726], ["H", "2i", 0.1642, 0.1834, 0.1662], ["H", "2i", 0.1503, 0.81, 0.1981], ["H", "2i", 0.1936, -0.025, 0.5123], ["H", "2i", 0.2214, 0.7342, 0.9516], ["H", "2i", 0.2398, 0.3834, 0.9591], ["H", "2i", 0.3212, 0.0742, 0.5757], ["H", "2i", 0.2968, 0.3776, 0.6942], ["H", "2i", 0.3677, 0.0278, 0.4001], ["H", "2i", 0.4025, 0.7825, 0.3659], ["H", "2i", 0.4439, 0.9071, 0.1796], ["H", "2i", 0.482, 0.2597, 0.1609], ["O", "2i", 0.0518, 0.5698, 0.2003], ["O", "2i", 0.2556, 0.3373, 0.346], ["O", "2i", 0.4136, 0.6419, 0.6415], ["N", "2i", 0.3279, 0.5704, 0.2516], ["Br", "2i", 0.2083, 0.025, 0.8979]], "relaxed_in": "r²SCAN+rVV10", "starting_structure": "a measured one from the Crystallography Open Database"}, "values": {"band_gap_eV": 4.87, "gap_type": "indirect, but nearly direct", "valence_top_at": "zone-boundary point k = (0.5, 0.5, 0)", "conduction_bottom_at": "Γ", "least_direct_gap_eV": 4.9, "least_direct_gap_at": "Γ", "band_gap_with_spin_orbit_eV": 4.86}, "ground_state": {"method": "r²SCAN+rVV10", "program": "dft", "energy_above_hull_meV_per_atom": 197, "band_gap_eV": 3.86, "magnetic_order": "none"}, "notes_on_the_results": {"notes": ["The gap with spin–orbit coupling is HSE06's, less the 0.01 eV that the coupling takes from the gap in r²SCAN on this structure.", "The remaining notes are on the crystal's structure and ground state.", "Its volume ends 6% smaller than in the measured structure from which it began. The calculation leaves out thermal and zero-point expansion."]}, "run_times": {"this_property": ["HSE06 single point with band energies (66 atoms, 12 k-points, bands at 6 k-points): 36 s on 16 vCPUs (Intel Xeon).", "r²SCAN single point, 2 runs (66 atoms): 11 s (18 k-points) and 11 s (80 k-points) on 16 vCPUs.", "r²SCAN single point with band energies, 2 runs (66 atoms, 18 k-points): 10 s (bands at 29 k-points) and 21 s (bands at 77 k-points) on 16 vCPUs (AMD EPYC).", "r²SCAN+SOC single point with band energies (66 atoms, 18 k-points, with a search for the band edges over many further k-points): 15 s on 16 vCPUs (AMD EPYC).", "Together these used 28 vCPU-minutes.", "Of these, the runs added for a study of the band edges with spin–orbit coupling (methods run: r²SCAN, r²SCAN+SOC) used 18 vCPU-minutes.", "A calculation may also rest on runs that weren't added for it."]}}